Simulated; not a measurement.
{"formula": "ScZrAs2", "space_group": "P4/mmm", "property": "orbital make-up of the electronic states", "method": {"name": "r²SCAN, with Löwdin's projections of the states", "program": "our DFT code", "known_error": "In our tests on 61 crystals, our DFT code and VASP agreed within 0.05 eV on a centre and 1 point on a share nine times in ten, but another choice of orbitals often changes a share by 10 to 60% of itself, and typically moves a centre by 0.1 eV, or by 0.3 for an early metal's d and 0.7 for a metal's p."}, "notes": ["Our DFT code projects the states on free atoms' orbitals, made orthogonal by Löwdin's method, and our own script averages over energy, so counts and shares are approximate.", "A shell's centre is the mean energy of the middle 80% of its filled states, over all its element's atoms, and its marks are the means around their 10% and 90% points. Its count includes its share of the bonds, so a formally empty shell has one too.", "Energies are from the Fermi level, and states are counted down to −17 eV. A shell may have gaps between its marks, so its centre is a mean and needn't be a level. Weight in a distant band can pull a mark far out, and the centre too.", "Densities of states are of both spins, and are converged to about 5%, except beside narrow peaks and in dips. Those at the Fermi level are averaged over about 0.1 eV, so beside a steep edge they take in its tail.", "The rest of the states lies in shells that aren't named, such as most elements' outer s, or in no orbital, as between the atoms. Most metals' empty p shells aren't projected on, so their neighbours' counts and shares take in part of that weight.", "The d shell of Sc is wide enough to take in part of the neighbours' states, so its weight in the filled states and at the Fermi level can be too high."], "structure": {"cell": {"a": 3.864, "c": 5.45}, "sites": [["Sc", "1a", 0, 0, 0], ["Zr", "1d", 0.5, 0.5, 0.5], ["As", "1b", 0, 0, 0.5], ["As", "1c", 0.5, 0.5, 0]], "relaxed_in": "r²SCAN", "starting_structure": "a calculated one from the Alexandria database"}, "values": {"filled_shells": {"Sc 3d": {"electrons_per_atom": 1.8, "centre_eV": -3.11, "lower_mark_eV": null, "upper_mark_eV": -0.9}, "Zr 4d": {"electrons_per_atom": 3.0, "centre_eV": null, "lower_mark_eV": null, "upper_mark_eV": -0.6}, "As 4s": {"electrons_per_atom": 1.5, "centre_eV": -11.66, "lower_mark_eV": -12.3, "upper_mark_eV": -10.6}, "As 4p": {"electrons_per_atom": 3.9, "centre_eV": -3.65, "lower_mark_eV": -5.2, "upper_mark_eV": -2.2}}, "states_at_the_fermi_level_per_eV_per_atom": 0.36, "mean_states_per_eV_per_atom_in_ranges_from_the_fermi_level": {"−1.5 to 0 eV": 0.19, "−0.3 to 0 eV": 0.31, "0 to 0.3 eV": 0.43, "0 to 1.5 eV": 0.72}, "shares_at_the_fermi_level_percent": {"Zr 4d": 50, "Sc 3d": 31, "As 4p": 13, "As 4s": 1, "the rest": 5}, "states_at_the_fermi_level_per_eV_per_atom_of_its_element": {"Sc 3d": 0.45, "Zr 4d": 0.73, "As 4s": 0.005, "As 4p": 0.097}}, "ground_state": {"method": "r²SCAN", "program": "our DFT code", "energy_above_hull_meV_per_atom": 16, "magnetic_order": "none"}, "notes_on_the_results": {"notes": ["Part of Zr 4d lies far down, among the s bands, which pull its lower mark down to −8.3 eV, and can pull its centre too, which comes out at −3.40 eV, so neither is given as a value.", "Part of Sc 3d lies far down, among the s bands, which pull its lower mark down to −8.0 eV, so that isn't given as a value.", "Within 1.5 eV of the Fermi level the density of states, per eV and atom and averaged over about 0.1 eV, is highest (1.11) at the upper end of that range. Within 1.5 eV of the Fermi level it is lowest (0.11) at −1.35 eV."]}, "run_times": {"this_property": ["Our DFT code, r²SCAN single point with density of states (4 atoms, 567 k-points, 3,468-point k-mesh for the density of states): 33 s on 4 vCPUs (Intel Xeon)."]}}